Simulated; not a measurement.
{"formula": "SrZnNiF6", "space_group": "P-31c", "property": "electric field gradients and quadrupole couplings", "method": {"name": "r²SCAN+U (U = 2.4 eV on Ni)", "program": "our DFT code", "known_error": "In our tests on 74 crystals, none a known magnet or with a U, 83 quadrupole couplings lay typically 10% from the measured ones, but small ones can be far off, and in four salts with nearly degenerate d orbitals Fe's Mössbauer splittings were mostly 1.6 to 3 times too large."}, "notes": ["The gradients are for atoms at rest. Vzz is the tensor's principal value of largest size. A coupling is the size of eQVzz/h, for the isotope's tabulated quadrupole moment Q (Stone, IAEA, INDC(NDS)-0833, 2021).", "The gradient at Ni is less sure than the known error says. In our repeats of gradients over 0.3 × 10²¹ V/m² that passed our other checks, our DFT code's and VASP's sizes differed by over a quarter at 17 of 48 sites of Ni and 12 of 44 of Ir, against 4% of all others.", "The gradients are those of the magnetic state, whose order, uneven filling of the orbitals or slight distortion can give a site a gradient or an asymmetry that the structure's symmetry forbids. Where it makes a site's atoms differ, the largest is given. An NQR line leaves out the hyperfine field of that order, which would split it.", "The remaining notes are on the crystal's structure and ground state.", "In our tests on five chlorides and bromides, the gap in r²SCAN with a U was up to 1.5 eV too narrow. We have tested no fluoride, whose gap may be several eV too narrow.", "r²SCAN+U can choose the wrong magnetic order, or give one to a crystal that really has none."], "caution": "The crystal's structure or ground state is in some doubt; see the notes after the results.", "values": {"sites": {"Sr": {"Vzz_1e21_V_per_m2": -2.97, "asymmetry": 0.0, "isotope": "87Sr", "quadrupole_coupling_size_MHz": 21.9, "highest_NQR_line_MHz": 3.65}, "Zn": {"Vzz_1e21_V_per_m2": 0.89, "asymmetry": 0.0, "Vzz_axis": "along c", "isotope": "67Zn", "quadrupole_coupling_size_MHz": 2.63, "highest_NQR_line_MHz": 0.79}, "Ni": {"Vzz_1e21_V_per_m2": 0.25, "asymmetry": 0.0, "isotope": "61Ni", "quadrupole_coupling_size_MHz": 0.996, "highest_NQR_line_MHz": 0.498}, "F": {"Vzz_1e21_V_per_m2": -5.76, "asymmetry": 0.39}}}, "structure": {"cell": {"a": 5.279, "c": 10.448}, "sites": [["Sr", "2b", 0, 0, 0], ["Zn", "2c", "1/3", "2/3", 0.25], ["Ni", "2d", "2/3", "1/3", 0.25], ["F", "12i", 0.0031, 0.3658, 0.6434]], "relaxed_in": "r²SCAN+U (U = 2.4 eV on Ni)", "starting_structure": "a calculated one from the Alexandria database"}, "ground_state": {"method": "r²SCAN+U", "program": "our DFT code", "energy_above_hull_meV_per_atom": 13, "magnetic_order": "ferromagnetic", "kind_of_order_is_decided_in_this_method": false}, "notes_on_the_results": {"notes": ["The remaining notes are on the crystal's structure and ground state.", "The magnetic order is undecided, since the lowest states are too close to rank with confidence.", "The gap depends on the order: in r²SCAN+U and on the same k-points, another state, with opposed spins and no net moment, has a gap that is 0.05 eV wider."]}, "run_times": {"this_property": ["Our DFT code, r²SCAN+U single point with electric field gradients (18 atoms, 196 k-points, spin-polarised): 16 s on 16 vCPUs (AMD EPYC)."]}}